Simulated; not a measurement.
{"formula": "NbCo8", "space_group": "I4/mmm", "property": "orbital make-up of the electronic states", "method": {"name": "r²SCAN, with Löwdin's projections of the states", "program": "our DFT code", "known_error": "In our tests on 61 crystals, our DFT code and VASP agreed within 0.05 eV on a centre and 1 point on a share nine times in ten, but another choice of orbitals often changes a share by 10 to 60% of itself, and typically moves a centre by 0.1 eV, or by 0.3 for an early metal's d and 0.7 for a metal's p."}, "notes": ["Our DFT code projects the states on free atoms' orbitals, made orthogonal by Löwdin's method, and our own script averages over energy, so counts and shares are approximate.", "A shell's centre is the mean energy of the middle 80% of its filled states, over all its element's atoms, and its marks are the means around their 10% and 90% points. Its count includes its share of the bonds, so a formally empty shell has one too.", "Energies are from the Fermi level, and states are counted down to −12 eV, or −17 for Nb 4d. A shell may have gaps between its marks, so its centre is a mean and needn't be a level. Weight in a distant band can pull a mark far out, and the centre too.", "Densities of states are of both spins, and are converged to about 5%, except beside narrow peaks and in dips. Those at the Fermi level are averaged over about 0.1 eV, so beside a steep edge they take in its tail.", "The rest of the states lies in shells that aren't named, such as most elements' outer s, or in no orbital, as between the atoms. Most metals' empty p shells aren't projected on, so their neighbours' counts and shares take in part of that weight.", "The remaining notes are on the crystal's structure and ground state.", "r²SCAN puts the magnetic metals Cr, Fe and Co too low in energy beside many of their compounds, so one that has been made can seem unstable, most of all where that element is among its competing phases.", "r²SCAN can give a metal moments that are too large, or that the real one lacks, and can choose the wrong order."], "values": {"filled_shells": {"Nb 4d": {"electrons_per_atom": 4.5, "centre_eV": -3.46, "lower_mark_eV": -5.6, "upper_mark_eV": -0.9}, "Co 3d": {"electrons_per_atom": 7.8, "centre_eV": -2.85, "lower_mark_eV": -4.9, "upper_mark_eV": -1.0}}, "states_at_the_fermi_level_per_eV_per_atom": 0.82, "mean_states_per_eV_per_atom_in_ranges_from_the_fermi_level": {"−1.5 to 0 eV": 1.0, "−0.3 to 0 eV": 0.71, "0 to 0.3 eV": 1.15, "0 to 1.5 eV": 1.18}, "shares_at_the_fermi_level_percent": {"Co 3d": 81, "Nb 4d": 10, "the rest": 8}, "states_at_the_fermi_level_per_eV_per_atom_of_its_element": {"Nb 4d": 0.77, "Co 3d": 0.76}}, "structure": {"cell": {"a": 7.587, "c": 3.585}, "sites": [["Nb", "2a", 0, 0, 0], ["Co", "8h", 0.3255, 0.3255, 0], ["Co", "8i", 0.3418, 0, 0]], "relaxed_in": "r²SCAN", "starting_structure": "a calculated one from the Alexandria database"}, "ground_state": {"method": "r²SCAN", "program": "our DFT code", "energy_above_hull_meV_per_atom": 89, "magnetic_order": "ferrimagnetic"}, "notes_on_the_results": {"notes": ["Within 1.5 eV of the Fermi level the density of states, per eV and atom and averaged over about 0.1 eV, is highest (1.96) at −1.45 eV. Within 1.5 eV of the Fermi level it is lowest (0.52) at −0.50 eV."]}, "run_times": {"this_property": ["Our DFT code, r²SCAN single point with density of states (9 atoms, 11×11×11 k-mesh, 20×20×20 k-mesh for the density of states, spin-polarised): 52 s on 16 vCPUs (AMD EPYC)."]}}